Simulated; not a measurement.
{"material": "CoSn₂ on AlGaAs₂(110)", "family": "metallic compounds on III–V and II–VI semiconductors", "design": {"semiconductor": "AlGaAs2", "face": "(110)", "contact": "CoSn2"}, "name": "CoSn₂ on AlGaAs₂(110)", "semiconductor": "AlGaAs2", "semiconductor_face": "(110)", "contact": "CoSn2", "contact_structure": "relaxed from COD 1524261", "contact_space_group": "I4/mcm", "spin": "none, so any magnetic order is left out", "terminating_element": null, "segregated_element": null, "method": "Periodic cells of alternating semiconductor and contact, each with two interfaces and its own orientation of the contact, which takes the strain. The learned potential PET-MAD chose each cell's endings and arrangement. Our DFT code then relaxed all but the semiconductor's middle in r²SCAN (PAW, 480 eV). A barrier joins r²SCAN's Fermi level to the bulk's HSE06 band edges through the electrostatic potential in that middle, with spin–orbit coupling in the valence edge. It and the interface energy are means of the cell's two interfaces. The interface energy is against the bulk semiconductor and the strained contact, whose strain energy is the learned potential's, at the chemical potentials given, which are in the middle of any range that is left free, and against the pure element for any added atoms. That with no reservoir has each cell at the potentials that favour it least, of those that the two crystals allow with the difference between the two mixed elements held as given. A relaxation has settled once its forces are under 0.12 eV/Å and the next step promises under 0.03 eV, or once they are under 0.35 eV/Å and two steps have gained under 0.03 eV.", "check_against_measurements": {"summary": "This method failed its comparison with measurements on such contacts. Against 47 published barriers of cleanly laid contacts on III–V crystals, nearly all pure metals and two on an antimony-covered face, it was 0.30 eV off (root mean square), and 0.19 eV too low on average. The difference between two contacts on one crystal was 0.22 eV off, which is worse than the 0.17 eV of predicting none, though the difference between two semiconductors under one metal did beat that. These compounds, the ordered alloys and interface energies are unchecked. So these values are this method's, and aren't known to be a real contact's.", "properties": {}}, "notes": ["with one cell, the barrier is that of the arrangement found, and another search could give a different one", "arsenic's chemical potential is against its layers as r²SCAN relaxed them, which lie much further apart than in grey arsenic", "every interface is clean and at 0 K; the search lets the outer 3 to 4 Å of each crystal mix, which for a reactive metal can take up most or all of the contact, as that may be only 11 Å thick", "the search is short and can miss the lowest arrangement, and the barriers have no image lowering or band bending", "the k-mesh is shifted to leave out the zone's centre, so states at a band's very edge aren't sampled; a negative barrier means that the Fermi level lies in the band, and its size is rough", "VASP supplied the band edges' small steps from the k-mesh to the true extrema, and the spin–orbit shift", "the two mixed elements' chemical potentials differ as the energies of formation of AlAs and GaAs do, or as nearly as the contact allows", "AlGaAs₂ is an ordered crystal, which stands for the alloy with equal parts", "a parent compound's calculated gap is 0.2 to 0.4 eV too narrow, so this crystal's is probably narrower than the real alloy's"], "electron_barrier_eV": 0.74, "hole_barrier_eV": 1.0, "hse06_band_gap_eV": 1.74, "interface_energy_J_per_m2": 0.77, "interface_energy_with_no_reservoir_J_per_m2": 0.77, "values_are": "means over the cells", "cells_without_a_result": 0, "barrier_standard_error_eV": 0.14, "barrier_standard_error_is": "from the 0.14 eV by which such a contact's cells usually scatter", "chemical_potentials_against_the_elements_eV": {"Al": -0.79, "Ga": -0.45, "As": -0.45, "Co": 0.03, "Sn": 0.03}, "cells": [{"contact_face": "(100)", "contact_strains_percent": [4.3, -4.5], "area_angstrom2": 68.3, "formula": "Al21As45Co16Ga24Sn38", "electron_barrier_eV": 0.74, "hole_barrier_eV": 1.0, "interface_energy_J_per_m2": 0.77, "k_mesh": [6, 2, 1], "largest_force_eV_per_angstrom": 0.051, "relaxation_settled": true, "thickest_mixed_layer_angstrom": 0.0, "contact_atoms": 54, "contact_atoms_over_3.6_angstrom_from_the_semiconductors": 42, "structure_from_the_learned_potential": {"lattice_angstrom": [[0.0, 5.667, 0.0], [-12.044, 0.0, 0.0], [0.94, -0.004, 45.823]], "species": ["Sn", "Sn", "Sn", "Sn", "Co", "Co", "Co", "Co", "Sn", "Sn", "Sn", "Sn", "Sn", "Sn", "Sn", "Ga", "As", "As", "As", "Ga", "Ga", "Al", "As", "Al", "Al", "As", "As", "As", "As", "As", "Ga", "Ga", "Ga", "Al", "Al", "Al", "As", "As", "As", "Ga", "As", "Ga", "As", "Ga", "As", "Al", "Al", "Al", "As", "As", "As", "Ga", "As", "Ga", "As", "Ga", "As", "Al", "Al", "Al", "As", "As", "As", "Ga", "As", "Ga", "As", "Ga", "As", "Al", "Al", "Al", "As", "As", "As", "Ga", "As", "Ga", "As", "Ga", "As", "As", "As", "As", "Al", "Al", "Al", "Ga", "Ga", "Ga", "As", "As", "As", "As", "As", "Al", "Al", "As", "Al", "Ga", "Ga", "As", "As", "As", "Ga", "Sn", "Sn", "Sn", "Sn", "Sn", "Sn", "Sn", "Co", "Co", "Co", "Co", "Sn", "Sn", "Sn", "Sn", "Sn", "Sn", "Sn", "Sn", "Co", "Co", "Co", "Co", "Sn", "Sn", "Sn", "Sn", "Sn", "Sn", "Sn", "Sn", "Co", "Co", "Co", "Co", "Sn", "Sn", "Sn", "Sn"], "cartesian_positions_angstrom": [[-9.462, 1.856, -19.464], [-1.374, 4.702, -19.246], [-7.438, 4.685, -19.254], [-3.428, 1.854, -18.945], [-5.441, 0.376, -18.279], [-5.422, 3.346, -18.249], [-11.376, 3.252, -18.225], [-11.379, 0.467, -18.192], [-9.422, 4.742, -17.148], [-1.256, 1.816, -16.986], [-3.512, 4.706, -16.962], [-6.891, 1.844, -16.79], [-9.878, 1.936, -16.451], [-0.358, 4.592, -16.274], [-6.318, 4.642, -16.093], [-4.052, 5.699, -14.263], [-1.999, 1.486, -14.207], [-6.012, 1.582, -14.09], [-10.026, 1.261, -13.912], [-0.094, 5.654, -13.851], [-7.865, 5.677, -13.867], [-2.062, 2.829, -12.12], [-4.004, 4.315, -12.161], [-10.035, 2.828, -12.011], [-5.964, 2.873, -12.027], [-0.026, 4.177, -11.966], [-8.009, 4.194, -11.978], [-2.02, 1.429, -10.084], [-5.995, 1.418, -10.051], [-10.039, 1.405, -10.022], [-4.0, 5.648, -10.072], [-0.021, 5.667, -9.995], [-8.013, 5.682, -9.997], [-2.017, 2.82, -8.04], [-6.01, 2.824, -8.031], [-10.037, 2.836, -8.019], [-4.012, 4.241, -8.048], [-8.021, 4.232, -8.022], [-0.009, 4.232, -8.015], [-8.029, 0.0, -6.022], [-10.037, 1.422, -6.022], [-4.015, 0.0, -6.022], [-6.022, 1.422, -6.022], [0.0, 0.0, -6.022], [-2.007, 1.422, -6.022], [-10.037, 2.833, -4.015], [-6.022, 2.833, -4.015], [-2.007, 2.833, -4.015], [-8.029, 4.245, -4.015], [-4.015, 4.245, -4.015], [0.0, 4.245, -4.015], [-8.029, 0.0, -2.007], [-10.037, 1.422, -2.007], [-4.015, 0.0, -2.007], [-6.022, 1.422, -2.007], [0.0, 0.0, -2.007], [-2.007, 1.422, -2.007], [-10.037, 2.833, 0.0], [-6.022, 2.833, 0.0], [-2.007, 2.833, 0.0], [-8.029, 4.245, 0.0], [-4.015, 4.245, 0.0], [0.0, 4.245, 0.0], [-8.029, 0.0, 2.007], [-10.037, 1.422, 2.007], [-4.015, 0.0, 2.007], [-6.022, 1.422, 2.007], [0.0, 0.0, 2.007], [-2.007, 1.422, 2.007], [-10.037, 2.833, 4.015], [-6.022, 2.833, 4.015], [-2.007, 2.833, 4.015], [-8.029, 4.245, 4.015], [-4.015, 4.245, 4.015], [0.0, 4.245, 4.015], [-8.029, 0.0, 6.022], [-10.037, 1.422, 6.022], [-4.015, 0.0, 6.022], [-6.022, 1.422, 6.022], [0.0, 0.0, 6.022], [-2.007, 1.422, 6.022], [-8.042, 4.233, 8.016], [-4.009, 4.233, 8.023], [-12.045, 4.243, 8.051], [-6.026, 2.837, 8.017], [-1.998, 2.824, 8.031], [-10.051, 2.82, 8.04], [-4.004, 5.679, 10.0], [-8.055, 5.668, 9.995], [-12.039, 5.646, 10.077], [-6.029, 1.406, 10.019], [-1.987, 1.419, 10.052], [-10.058, 1.427, 10.082], [-4.001, 4.191, 11.98], [-8.065, 4.175, 11.96], [-1.958, 2.865, 12.035], [-6.029, 2.828, 12.007], [-12.045, 4.314, 12.168], [-10.102, 2.833, 12.112], [-3.858, 5.681, 13.862], [-8.142, 5.658, 13.837], [-6.027, 1.254, 13.905], [-2.005, 1.58, 14.105], [-10.04, 1.492, 14.194], [-0.042, 5.703, 14.268], [-2.42, 4.655, 16.129], [-8.434, 4.598, 16.256], [-5.922, 1.945, 16.439], [-2.938, 1.854, 16.8], [-11.623, 4.713, 16.944], [-9.354, 1.823, 16.977], [-5.466, 4.751, 17.162], [-7.424, 0.476, 18.176], [-7.423, 3.26, 18.206], [-1.476, 3.352, 18.266], [-1.498, 0.386, 18.294], [-11.526, 1.859, 18.953], [-3.48, 4.687, 19.281], [-9.472, 4.707, 19.219], [-5.504, 1.858, 19.452], [-6.466, 4.693, 20.288], [-0.427, 4.698, 20.262], [-8.514, 1.865, 20.228], [-2.473, 1.865, 20.257], [-4.454, 0.435, 21.409], [-10.489, 0.457, 21.294], [-4.45, 3.284, 21.406], [-10.492, 3.276, 21.292], [-2.44, 4.696, 22.427], [-8.504, 4.694, 22.364], [-0.452, 1.865, 22.359], [-6.47, 1.858, 22.418], [-3.444, 1.86, 23.491], [-9.51, 1.861, 23.37], [-5.448, 4.691, 23.452], [-11.51, 4.698, 23.406], [-1.442, 3.272, 24.515], [-7.482, 3.289, 24.416], [-1.442, 0.458, 24.519], [-7.486, 0.427, 24.413], [-11.531, 1.86, 25.569], [-5.484, 1.858, 25.593], [-9.485, 4.689, 25.526], [-3.427, 4.689, 25.572]]}, "structure_relaxed_in_r2scan": {"lattice_angstrom": [[0.0, 5.667, 0.0], [-12.044, 0.0, 0.0], [0.95, 0.008, 45.774]], "species": ["Sn", "Sn", "Sn", "Sn", "Co", "Co", "Co", "Co", "Sn", "Sn", "Sn", "Sn", "Sn", "Sn", "Sn", "Ga", "As", "As", "As", "Ga", "Ga", "Al", "As", "Al", "Al", "As", "As", "As", "As", "As", "Ga", "Ga", "Ga", "Al", "Al", "Al", "As", "As", "As", "Ga", "As", "Ga", "As", "Ga", "As", "Al", "Al", "Al", "As", "As", "As", "Ga", "As", "Ga", "As", "Ga", "As", "Al", "Al", "Al", "As", "As", "As", "Ga", "As", "Ga", "As", "Ga", "As", "Al", "Al", "Al", "As", "As", "As", "Ga", "As", "Ga", "As", "Ga", "As", "As", "As", "As", "Al", "Al", "Al", "Ga", "Ga", "Ga", "As", "As", "As", "As", "As", "Al", "Al", "As", "Al", "Ga", "Ga", "As", "As", "As", "Ga", "Sn", "Sn", "Sn", "Sn", "Sn", "Sn", "Sn", "Co", "Co", "Co", "Co", "Sn", "Sn", "Sn", "Sn", "Sn", "Sn", "Sn", "Sn", "Co", "Co", "Co", "Co", "Sn", "Sn", "Sn", "Sn", "Sn", "Sn", "Sn", "Sn", "Co", "Co", "Co", "Co", "Sn", "Sn", "Sn", "Sn"], "cartesian_positions_angstrom": [[-9.502, 1.84, -19.444], [-1.368, 4.69, -19.254], [-7.442, 4.669, -19.251], [-3.459, 1.85, -18.887], [-5.46, 0.351, -18.265], [-5.45, 3.341, -18.232], [-11.398, 3.227, -18.223], [-11.406, 0.452, -18.178], [-9.46, 4.726, -17.148], [-1.255, 1.816, -16.994], [-3.557, 4.712, -16.942], [-6.924, 1.805, -16.83], [-9.889, 1.928, -16.459], [-0.394, 4.582, -16.266], [-6.378, 4.586, -16.08], [-4.034, 5.71, -14.268], [-1.979, 1.503, -14.205], [-5.992, 1.638, -14.133], [-10.016, 1.244, -13.91], [-0.087, 5.644, -13.852], [-7.819, 5.706, -13.859], [-2.045, 2.838, -12.124], [-3.992, 4.332, -12.145], [-10.021, 2.836, -12.03], [-5.954, 2.878, -12.037], [-0.012, 4.183, -11.945], [-7.995, 4.208, -11.97], [-2.014, 1.435, -10.08], [-5.99, 1.426, -10.048], [-10.031, 1.416, -10.025], [-3.995, 5.659, -10.072], [-0.009, 5.677, -10.001], [-8.01, 5.69, -10.006], [-2.011, 2.826, -8.046], [-6.005, 2.83, -8.035], [-10.033, 2.842, -8.025], [-4.007, 4.253, -8.044], [-8.017, 4.244, -8.02], [-0.004, 4.245, -8.012], [-8.029, 0.0, -6.022], [-10.037, 1.422, -6.022], [-4.015, 0.0, -6.022], [-6.022, 1.422, -6.022], [0.0, 0.0, -6.022], [-2.007, 1.422, -6.022], [-10.037, 2.833, -4.015], [-6.022, 2.833, -4.015], [-2.007, 2.833, -4.015], [-8.029, 4.245, -4.015], [-4.015, 4.245, -4.015], [0.0, 4.245, -4.015], [-8.029, 0.0, -2.007], [-10.037, 1.422, -2.007], [-4.015, 0.0, -2.007], [-6.022, 1.422, -2.007], [0.0, 0.0, -2.007], [-2.007, 1.422, -2.007], [-10.037, 2.833, 0.0], [-6.022, 2.833, 0.0], [-2.007, 2.833, 0.0], [-8.029, 4.245, 0.0], [-4.015, 4.245, 0.0], [0.0, 4.245, 0.0], [-8.029, 0.0, 2.007], [-10.037, 1.422, 2.007], [-4.015, 0.0, 2.007], [-6.022, 1.422, 2.007], [0.0, 0.0, 2.007], [-2.007, 1.422, 2.007], [-10.037, 2.833, 4.015], [-6.022, 2.833, 4.015], [-2.007, 2.833, 4.015], [-8.029, 4.245, 4.015], [-4.015, 4.245, 4.015], [0.0, 4.245, 4.015], [-8.029, 0.0, 6.022], [-10.037, 1.422, 6.022], [-4.015, 0.0, 6.022], [-6.022, 1.422, 6.022], [0.0, 0.0, 6.022], [-2.007, 1.422, 6.022], [-8.032, 4.245, 8.012], [-4.001, 4.245, 8.02], [-12.036, 4.254, 8.046], [-6.017, 2.842, 8.027], [-1.99, 2.83, 8.036], [-10.041, 2.827, 8.045], [-3.994, 5.69, 10.007], [-8.037, 5.677, 10.001], [-12.024, 5.661, 10.076], [-6.015, 1.416, 10.028], [-1.974, 1.428, 10.051], [-10.042, 1.435, 10.077], [-3.98, 4.206, 11.97], [-8.038, 4.185, 11.945], [-1.934, 2.882, 12.04], [-6.005, 2.834, 12.036], [-12.019, 4.336, 12.151], [-10.073, 2.841, 12.118], [-3.804, 5.71, 13.851], [-8.113, 5.644, 13.853], [-5.996, 1.248, 13.926], [-1.966, 1.624, 14.127], [-10.002, 1.509, 14.194], [-0.002, 5.706, 14.281], [-2.459, 4.613, 16.127], [-8.445, 4.594, 16.26], [-5.88, 1.925, 16.481], [-2.907, 1.823, 16.793], [-11.654, 4.721, 16.952], [-9.321, 1.818, 16.994], [-5.484, 4.725, 17.158], [-7.416, 0.456, 18.183], [-7.418, 3.232, 18.211], [-1.503, 3.352, 18.26], [-1.514, 0.364, 18.289], [-11.546, 1.857, 18.874], [-3.484, 4.681, 19.285], [-9.471, 4.69, 19.234], [-5.598, 1.846, 19.509], [-6.466, 4.684, 20.276], [-0.441, 4.696, 20.262], [-8.553, 1.848, 20.226], [-2.495, 1.86, 20.235], [-4.462, 0.424, 21.382], [-10.5, 0.45, 21.293], [-4.468, 3.28, 21.375], [-10.507, 3.26, 21.274], [-2.45, 4.69, 22.418], [-8.522, 4.687, 22.346], [-0.464, 1.862, 22.329], [-6.465, 1.85, 22.442], [-3.447, 1.861, 23.462], [-9.505, 1.856, 23.351], [-5.455, 4.686, 23.43], [-11.531, 4.694, 23.378], [-1.453, 3.265, 24.515], [-7.493, 3.287, 24.404], [-1.45, 0.465, 24.51], [-7.491, 0.413, 24.402], [-11.543, 1.857, 25.535], [-5.488, 1.856, 25.563], [-9.482, 4.689, 25.503], [-3.436, 4.692, 25.542]]}}], "run_times": ["structure search with the learned potential PET-MAD (144 atoms): 608 s on 16 vCPUs (AMD EPYC).", "r²SCAN relaxation in our DFT code (144 atoms): 211 s on 16 vCPUs (AMD EPYC).", "r²SCAN single point in our DFT code (144 atoms): 1,162 s on 16 vCPUs (AMD EPYC)."]}